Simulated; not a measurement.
{"formula": "YCo2Ge4", "space_group": "Pnma", "property": "orbital make-up of the electronic states", "method": {"name": "r²SCAN, with Löwdin's projections of the states", "program": "our DFT code", "known_error": "In our tests on 61 crystals, our DFT code and VASP agreed within 0.05 eV on a centre and 1 point on a share nine times in ten, but another choice of orbitals often changes a share by 10 to 60% of itself, and typically moves a centre by 0.1 eV, or by 0.3 for an early metal's d and 0.7 for a metal's p."}, "notes": ["Our DFT code projects the states on free atoms' orbitals, made orthogonal by Löwdin's method, and our own script averages over energy, so counts and shares are approximate.", "A shell's centre is the mean energy of the middle 80% of its filled states, over all its element's atoms, and its marks are the means around their 10% and 90% points. Its count includes its share of the bonds, so a formally empty shell has one too.", "Energies are from the Fermi level, and states are counted down to −12 eV, or −17 for Y 4d, Ge 4s and Ge 4p. A shell may have gaps between its marks, so its centre is a mean and needn't be a level. Weight in a distant band can pull a mark far out, and the centre too.", "Densities of states are of both spins, and are converged to about 5%, except beside narrow peaks and in dips. Those at the Fermi level are averaged over about 0.1 eV, so beside a steep edge they take in its tail.", "The rest of the states lies in shells that aren't named, such as most elements' outer s, or in no orbital, as between the atoms. Most metals' empty p shells aren't projected on, so their neighbours' counts and shares take in part of that weight.", "The d shell of Y is wide enough to take in part of the neighbours' states, so its weight in the filled states and at the Fermi level can be too high.", "The remaining notes are on the crystal's structure and ground state.", "r²SCAN puts the magnetic metals Cr, Fe and Co too low in energy beside many of their compounds, so one that has been made can seem unstable, most of all where that element is among its competing phases."], "structure": {"cell": {"a": 16.844, "b": 3.99, "c": 6.463}, "sites": [["Y", "4c", 0.1409, 0.25, 0.0127], ["Co", "4c", 0.21, 0.25, 0.4924], ["Co", "4c", 0.4663, 0.25, 0.2465], ["Ge", "4c", 0.0661, 0.25, 0.5218], ["Ge", "4c", 0.2987, 0.25, 0.788], ["Ge", "4c", 0.3213, 0.25, 0.1962], ["Ge", "4c", 0.472, 0.25, 0.6338]], "relaxed_in": "r²SCAN", "starting_structure": "a calculated one from the Alexandria database"}, "values": {"filled_shells": {"Y 4d": {"electrons_per_atom": 2.4, "centre_eV": -3.52, "lower_mark_eV": -9.3, "upper_mark_eV": -0.8}, "Co 3d": {"electrons_per_atom": 8.0, "centre_eV": -1.83, "lower_mark_eV": -3.7, "upper_mark_eV": -0.8}, "Ge 4s": {"electrons_per_atom": 1.4, "centre_eV": -8.95, "lower_mark_eV": -11.7, "upper_mark_eV": -3.9}, "Ge 4p": {"electrons_per_atom": 2.7, "centre_eV": -3.89, "lower_mark_eV": -8.6, "upper_mark_eV": -1.1}}, "states_at_the_fermi_level_per_eV_per_atom": 0.29, "mean_states_per_eV_per_atom_in_ranges_from_the_fermi_level": {"−1.5 to 0 eV": 0.8, "−0.3 to 0 eV": 0.32, "0 to 0.3 eV": 0.29, "0 to 1.5 eV": 0.39}, "shares_at_the_fermi_level_percent": {"Co 3d": 46, "Ge 4p": 30, "Y 4d": 12, "Ge 4s": 7, "the rest": 5}, "states_at_the_fermi_level_per_eV_per_atom_of_its_element": {"Y 4d": 0.24, "Co 3d": 0.48, "Ge 4s": 0.037, "Ge 4p": 0.15}}, "ground_state": {"method": "r²SCAN", "program": "our DFT code", "energy_above_hull_meV_per_atom": 67, "magnetic_order": "none"}, "notes_on_the_results": {"notes": ["Within 1.5 eV of the Fermi level the density of states, per eV and atom and averaged over about 0.1 eV, is highest (1.95) at the lower end of that range. Within 1.5 eV of the Fermi level it is lowest (0.25) at +0.40 eV."]}, "run_times": {"this_property": ["Our DFT code, r²SCAN single point with density of states (28 atoms, 162 k-points, 680-point k-mesh for the density of states): 3.1 min on 16 vCPUs (Intel Xeon)."]}}